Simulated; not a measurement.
{"formula": "Sr3Ga3Ge2NbO14", "space_group": "P321", "property": "Pockels effect", "method": {"name": "r²SCAN perturbation theory for χ⁽²⁾, the Raman tensors, the Born charges and the vibrations at Γ, in a clamped cell at 0 K and at low optical frequency", "program": "The DFT code, with our own scripts for combining those by Veithen, Gonze and Ghosez's formula", "known_error": "In our tests on ten bulk crystals with gaps over 1.5 eV in r²SCAN, a main entry was typically 16% from the measured one and 0.6 to 1.3 times it, but three or four times off against films of AlN and GaN, and other entries were rougher."}, "notes": ["r is in Voigt's notation, with x along a and z along c. Symmetry gives the entries that aren't listed, and all change sign in the inverted crystal.", "Each largest value is over all polarisations of the light and directions of the field. The field's sense, which isn't given, is the one that makes r positive, and its parts' signs follow that.", "A field E changes the refractive index n by −n³rE/2.", "The remaining notes are on the crystal's structure and ground state.", "In a wide-gap oxide of Ti, V, Nb, Ta, Mo or W, the gap in r²SCAN is typically 0 to 15% below the measured edge of absorption, by our tests."], "values": {"largest_r_pm_per_V": 0.63, "largest_n3r_pm_per_V": 3.87, "largest_n3r_over_the_permittivity_along_the_field_pm_per_V": 0.32, "of_the_largest_r": {"light_polarised": "at θ = 79° from z and φ = 30° from x", "field": "along b", "electrons_part_pm_per_V": 0.39, "ions_part_pm_per_V": 0.24, "clamped_permittivity_along_the_field": 11.9, "vibrations_that_give_most": [{"frequency_cm-1": 332, "part_pm_per_V": 0.32, "kinetic_energy": "75% on O and 20% on Ge"}, {"frequency_cm-1": 119, "part_pm_per_V": -0.29, "kinetic_energy": "81% on Sr and 11% on O"}]}, "r_pm_per_V": {"r11": 0.6, "r41": 0.13}, "electrons_parts_pm_per_V": {"r11": 0.41, "r41": 0.0}, "ions_parts_pm_per_V": {"r11": 0.19, "r41": 0.13}, "refractive_indices_for_light_polarised": {"across c": 1.83, "along c": 1.91}}, "structure": {"cell": {"a": 8.39, "c": 5.12}, "sites": [["Sr", "3e", 0.4247, 0, 0], ["Ga", "3f", 0.7519, 0, 0.5], ["Ge", "2d", "1/3", "2/3", 0.4686], ["Nb", "1a", 0, 0, 0], ["O", "2d", "1/3", "2/3", 0.8034], ["O", "6g", 0.0897, 0.2183, 0.7666], ["O", "6g", 0.1587, 0.6951, 0.3201]], "relaxed_in": "r²SCAN", "starting_structure": "a calculated one from the Materials Cloud three-dimensional crystals database, as copied in the data set Massive Atomic Diversity"}, "ground_state": {"method": "r²SCAN", "program": "dft", "energy_above_hull_meV_per_atom": 0, "magnetic_order": "none"}, "notes_on_the_results": {"notes": ["The electrons' response keeps r²SCAN's own gap, which is about 4.1 eV on its k-mesh, though a mesh can miss the band edges. The cell is clamped, as above its acoustic resonances, so the part that a piezoelectric strain adds is left out.", "The product n³r is largest for about the same light and field as r.", "The ratio of n³r to the clamped permittivity along the field is largest for about the same light and field as r."]}, "run_times": {"this_property": ["r²SCAN DFPT Raman tensors and χ⁽²⁾ with their ground state (23 atoms, 12 k-points, 36-point k-mesh for the density and further k-points of its own for the field's response): 2.9 min on 16 vCPUs (AMD EPYC).", "r²SCAN DFPT Γ-point phonons, permittivity and Born charges with their ground state (23 atoms, 36 k-points, further k-points of its own for the field's response): 57 s on 16 vCPUs (AMD EPYC).", "Together these used 62 vCPU-minutes."]}}